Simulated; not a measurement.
{"material": "TiN(001) on ZrSiO₄(100) (zircon structure)", "family": "metal films on oxides and halides", "design": {"metal": "TiN(001)", "substrate": "ZrSiO4(100)"}, "interface": "TiN(001) on ZrSiO₄(100) (zircon structure)", "metal_structure": "rock salt", "model": "A clean film on a clean face, at 0 K. It is strained to a common cell with at least six of its atoms to a layer, and never to a smaller one or a multiple of that, even where the two lattices match, so it usually meets the face at many different sites. The work of adhesion is the work to part them, or twice the metal's surface energy if that is less. The contact angle follows from it by the Young–Dupré equation.", "method": "r²SCAN+rVV10 with PAW at 450 eV, in the DFT code. The learned potential PET-MAD searched for the face's reconstruction and the film's placing, and DFT relaxed the lowest that it found, with the ceramic's lower half held and the film's outer layers rigid. There is no dipole correction. Each material's crystal and surface energy, and an insulator's band edges, were calculated once beforehand, and aren't among this design's timed runs.", "check_against_measurements": {"summary": "The work of adhesion was compared with published wetting, mostly read at second hand (Harding 1970, Ogino 1973, Li 1992, Gladkikh 2015, and others). Nearly all is of liquid drops, whose works were divided by 0.78, the median ratio of the liquids' measured tensions to the calculated surface energies. On 46 pairs, changes were 0.73 J/m² off, against 0.84 for predicting none, but changes of substrate alone were no better than predicting none, and Fe, Co and Ni on silica came out about 1 J/m² too low. So the least change is supported only for a change of metal. A single contact angle, fitted to all pairs, does better, at 0.60. Pairs that reacted in the laboratory were left out, though some are allowed here, such as Ti on MgO. The angle was not scored, and the height and the barrier are unchecked. Three pairs that were found later, on Y₂O₃ and BaTiO₃, were missed by 0.4 to 0.6 J/m², and leave those figures nearly as they are. Only 16 of the listed crystals were compared, so the rest are unchecked, as are films of Sb, Bi and compounds.", "properties": {"work of adhesion": {"bar": "missed, with an error in a change of 0.73 J/m² where at most 0.45 was allowed, and 73% of signs right where 80% were needed", "least_change_taken_as_resolved": "0.8 J/m²"}}, "failed": {"a work of adhesion's change between two substrates": "an error in a change of 0.68 J/m², against a bar of 0.45 and 0.60 for predicting no change"}}, "warnings": ["The film is perfectly ordered, and none of its elements is let gather at a face. Its contact angle is only formal."], "work_of_adhesion_J_per_m2": 0.76, "work_to_part_J_per_m2": 0.76, "work_to_part_before_sides_relax_J_per_m2": 1.22, "work_to_part_by_PET_MAD_J_per_m2": 0.48, "given_back_as_sides_relax_J_per_m2": {"film": 0.24, "ceramic": 0.22}, "contact_angle_degrees": 125, "metal_surface_energy_J_per_m2": 1.78, "ceramic_surface_energy_mean_of_both_faces_J_per_m2": 1.28, "first_layer_above_highest_ceramic_atom_angstrom": 2.06, "first_layer_to_nearest_ceramic_atom": {"N–O": {"least_angstrom": 2.48, "mean_angstrom": 2.83, "film_atoms": 9, "film_atoms_near_the_least": 4, "near_means_within_angstrom": 0.35}, "N–Zr": {"least_angstrom": 3.39, "mean_angstrom": 3.79, "film_atoms": 9, "film_atoms_near_the_least": 4, "near_means_within_angstrom": 0.35}, "N–Si": {"least_angstrom": 3.3, "mean_angstrom": 3.75, "film_atoms": 9, "film_atoms_near_the_least": 4, "near_means_within_angstrom": 0.35}, "Ti–O": {"least_angstrom": 2.18, "mean_angstrom": 2.84, "film_atoms": 9, "film_atoms_near_the_least": 4, "near_means_within_angstrom": 0.35}, "Ti–Zr": {"least_angstrom": 3.44, "mean_angstrom": 3.79, "film_atoms": 9, "film_atoms_near_the_least": 6, "near_means_within_angstrom": 0.35}, "Ti–Si": {"least_angstrom": 3.29, "mean_angstrom": 3.76, "film_atoms": 9, "film_atoms_near_the_least": 4, "near_means_within_angstrom": 0.35}}, "in_the_top_angstrom_of_a_cell_of_the_bare_face": "2 O", "area_angstrom2": 79.1, "film_principal_strains": [0.0425, -0.0561], "angle_as_laid_between_film_shortest_in_plane_bond_and_face_shortest_repeat_degrees": 0.0, "k_mesh": [3, 3, 1], "electron_barrier_with_HSE06_edges_eV": 1.18, "ceramic_HSE06_gap_on_its_mesh_eV": 6.51, "barrier_range_over_the_middle_atoms_eV": 0.39, "barrier_definition": "The bulk's HSE06 conduction edge, lined up on the electrostatic potential at the slab's middle atoms, less the slab's r²SCAN+rVV10 Fermi level. The range is the span of those atoms' line-ups. That span is between single sites of a thin, relaxed slab, and isn't the mean's error. In 173 test designs the innermost atoms alone moved the mean by at most about 0.25 eV.", "bulk_HSE06_and_r2SCAN_edges_seconds_on_16_CPUs": 24, "structure_relaxed_by_PET_MAD": {"cell_angstrom": [[5.982, 6.607, 0.0], [-5.982, 6.607, 0.0], [0.0, 0.0, 28.626]], "elements": ["O", "O", "O", "O", "Zr", "Zr", "Si", "Si", "O", "O", "O", "O", "Zr", "Zr", "Si", "Si", "O", "O", "O", "O", "O", "O", "O", "O", "O", "O", "O", "O", "Zr", "Zr", "Si", "Si", "O", "O", "O", "O", "Zr", "Zr", "Si", "Si", "O", "O", "O", "O", "O", "O", "O", "O", "O", "O", "O", "O", "Zr", "Zr", "Si", "Si", "O", "O", "O", "O", "Zr", "Zr", "Si", "Si", "O", "O", "O", "O", "O", "O", "O", "O", "Ti", "Ti", "Ti", "Ti", "Ti", "Ti", "Ti", "Ti", "Ti", "N", "N", "N", "N", "N", "N", "N", "N", "N", "Ti", "Ti", "Ti", "Ti", "Ti", "Ti", "Ti", "Ti", "Ti", "N", "N", "N", "N", "N", "N", "N", "N", "N", "Ti", "Ti", "Ti", "Ti", "Ti", "Ti", "Ti", "Ti", "Ti", "N", "N", "N", "N", "N", "N", "N", "N", "N", "Ti", "Ti", "Ti", "Ti", "Ti", "Ti", "Ti", "Ti", "Ti", "N", "N", "N", "N", "N", "N", "N", "N", "N"], "positions_angstrom": [[-3.484, 8.258, 5.501], [2.499, 8.258, 5.501], [3.483, 4.954, 5.5], [-2.5, 4.954, 5.5], [-0.82, 11.561, 6.722], [-0.82, 4.954, 6.722], [-2.278, 8.258, 6.563], [3.704, 8.258, 6.563], [-1.14, 9.449, 6.546], [-1.14, 2.841, 6.546], [-1.139, 7.068, 6.547], [4.843, 7.068, 6.547], [0.819, 1.65, 6.723], [0.819, 8.258, 6.723], [2.278, 4.953, 6.563], [-3.704, 4.953, 6.563], [1.141, 6.144, 6.547], [-4.842, 6.144, 6.547], [1.14, 3.763, 6.546], [1.14, 10.371, 6.546], [-3.259, 8.258, 7.91], [2.723, 8.258, 7.91], [3.261, 4.954, 7.909], [-2.722, 4.954, 7.909], [-0.337, 11.562, 8.768], [-0.337, 4.955, 8.768], [0.336, 1.653, 8.768], [0.336, 8.26, 8.768], [-3.739, 8.259, 9.986], [2.243, 8.259, 9.986], [0.748, 4.956, 9.986], [0.748, 11.563, 9.986], [1.818, 6.174, 9.986], [-4.164, 6.174, 9.986], [1.818, 3.737, 9.986], [1.818, 10.345, 9.986], [3.739, 4.956, 9.986], [-2.244, 4.956, 9.986], [-0.748, 8.259, 9.986], [-0.748, 1.652, 9.986], [-1.819, 9.478, 9.986], [-1.819, 2.87, 9.986], [-1.819, 7.041, 9.986], [4.164, 7.041, 9.986], [-0.322, 11.562, 11.249], [-0.319, 4.956, 11.219], [0.314, 1.613, 11.238], [0.315, 8.298, 11.238], [-3.283, 8.299, 12.124], [2.699, 8.209, 12.126], [3.291, 4.953, 12.14], [-2.712, 4.952, 12.087], [-0.811, 11.557, 13.276], [-0.75, 4.949, 13.214], [-2.272, 8.206, 13.41], [3.71, 8.298, 13.414], [-1.196, 9.455, 13.558], [-1.111, 2.832, 13.324], [-1.108, 7.068, 13.32], [4.789, 7.051, 13.557], [0.776, 1.602, 13.243], [0.776, 8.297, 13.243], [2.231, 4.949, 13.39], [-3.685, 4.948, 13.403], [1.146, 6.172, 13.41], [-4.853, 6.119, 13.414], [1.145, 3.726, 13.404], [1.129, 10.386, 13.417], [-3.42, 7.986, 14.526], [2.56, 8.512, 14.53], [3.274, 4.947, 14.596], [-2.431, 4.949, 14.462], [2.543, 13.892, 16.713], [4.457, 11.539, 16.774], [0.539, 15.999, 16.892], [0.579, 11.53, 16.921], [2.544, 9.188, 16.712], [-1.421, 13.721, 16.894], [4.56, 15.958, 16.897], [6.522, 13.68, 16.892], [2.596, 18.147, 16.728], [4.535, 13.759, 16.678], [6.512, 11.542, 16.603], [2.551, 16.002, 16.761], [2.507, 11.54, 16.798], [4.534, 9.326, 16.678], [0.555, 13.775, 16.658], [0.555, 9.314, 16.658], [2.552, 7.08, 16.76], [-1.389, 11.541, 16.784], [2.545, 15.953, 18.905], [4.516, 13.726, 18.873], [6.528, 11.538, 18.848], [0.573, 13.776, 18.882], [2.556, 11.538, 18.906], [4.516, 9.352, 18.872], [-1.453, 11.538, 18.914], [0.574, 9.299, 18.883], [2.545, 7.123, 18.904], [2.545, 13.754, 18.829], [4.537, 11.538, 18.839], [0.543, 15.959, 18.877], [0.556, 11.537, 18.892], [2.545, 9.321, 18.83], [-1.434, 13.742, 18.881], [4.548, 15.941, 18.882], [6.526, 13.723, 18.877], [2.542, 18.146, 18.848], [2.546, 13.742, 21.013], [4.54, 11.54, 21.013], [0.552, 15.944, 21.013], [0.552, 11.54, 21.013], [2.546, 9.337, 21.013], [-1.442, 13.742, 21.013], [4.54, 15.944, 21.013], [6.534, 13.742, 21.013], [2.546, 18.147, 21.013], [4.54, 13.742, 21.013], [6.534, 11.54, 21.013], [2.546, 15.944, 21.013], [2.546, 11.54, 21.013], [4.54, 9.337, 21.013], [0.552, 13.742, 21.013], [0.552, 9.337, 21.013], [2.546, 7.135, 21.013], [-1.442, 11.54, 21.013], [2.546, 15.944, 23.126], [4.54, 13.742, 23.126], [6.534, 11.54, 23.126], [0.552, 13.742, 23.126], [2.546, 11.54, 23.126], [4.54, 9.337, 23.126], [-1.442, 11.54, 23.126], [0.552, 9.337, 23.126], [2.546, 7.134, 23.126], [2.546, 13.742, 23.126], [4.54, 11.54, 23.126], [0.552, 15.944, 23.126], [0.552, 11.54, 23.126], [2.546, 9.337, 23.126], [-1.442, 13.742, 23.126], [4.54, 15.944, 23.126], [6.534, 13.742, 23.126], [2.546, 18.147, 23.126]]}, "structure_relaxed_by_DFT": {"cell_angstrom": [[5.982, 6.607, 0.0], [-5.982, 6.607, 0.0], [0.0, 0.0, 28.626]], "elements": ["O", "O", "O", "O", "Zr", "Zr", "Si", "Si", "O", "O", "O", "O", "Zr", "Zr", "Si", "Si", "O", "O", "O", "O", "O", "O", "O", "O", "O", "O", "O", "O", "Zr", "Zr", "Si", "Si", "O", "O", "O", "O", "Zr", "Zr", "Si", "Si", "O", "O", "O", "O", "O", "O", "O", "O", "O", "O", "O", "O", "Zr", "Zr", "Si", "Si", "O", "O", "O", "O", "Zr", "Zr", "Si", "Si", "O", "O", "O", "O", "O", "O", "O", "O", "Ti", "Ti", "Ti", "Ti", "Ti", "Ti", "Ti", "Ti", "Ti", "N", "N", "N", "N", "N", "N", "N", "N", "N", "Ti", "Ti", "Ti", "Ti", "Ti", "Ti", "Ti", "Ti", "Ti", "N", "N", "N", "N", "N", "N", "N", "N", "N", "Ti", "Ti", "Ti", "Ti", "Ti", "Ti", "Ti", "Ti", "Ti", "N", "N", "N", "N", "N", "N", "N", "N", "N", "Ti", "Ti", "Ti", "Ti", "Ti", "Ti", "Ti", "Ti", "Ti", "N", "N", "N", "N", "N", "N", "N", "N", "N"], "positions_angstrom": [[-3.484, 8.258, 5.501], [2.499, 8.258, 5.501], [3.483, 4.954, 5.5], [-2.5, 4.954, 5.5], [-0.82, 11.561, 6.722], [-0.82, 4.954, 6.722], [-2.278, 8.258, 6.563], [3.704, 8.258, 6.563], [-1.14, 9.449, 6.546], [-1.14, 2.841, 6.546], [-1.139, 7.068, 6.547], [4.843, 7.068, 6.547], [0.819, 1.65, 6.723], [0.819, 8.258, 6.723], [2.278, 4.953, 6.563], [-3.704, 4.953, 6.563], [1.141, 6.144, 6.547], [-4.842, 6.144, 6.547], [1.14, 3.763, 6.546], [1.14, 10.371, 6.546], [-3.259, 8.258, 7.91], [2.723, 8.258, 7.91], [3.261, 4.954, 7.909], [-2.722, 4.954, 7.909], [-0.337, 11.562, 8.768], [-0.337, 4.955, 8.768], [0.336, 1.653, 8.768], [0.336, 8.26, 8.768], [-3.739, 8.259, 9.986], [2.243, 8.259, 9.986], [0.748, 4.956, 9.986], [0.748, 11.563, 9.986], [1.818, 6.174, 9.986], [-4.164, 6.174, 9.986], [1.818, 3.737, 9.986], [1.818, 10.345, 9.986], [3.739, 4.956, 9.986], [-2.244, 4.956, 9.986], [-0.748, 8.259, 9.986], [-0.748, 1.652, 9.986], [-1.819, 9.478, 9.986], [-1.819, 2.87, 9.986], [-1.819, 7.041, 9.986], [4.164, 7.041, 9.986], [-0.328, 11.562, 11.21], [-0.334, 4.956, 11.183], [0.333, 1.624, 11.201], [0.333, 8.286, 11.201], [-3.269, 8.319, 12.065], [2.712, 8.194, 12.065], [3.302, 4.955, 12.072], [-2.702, 4.954, 12.042], [-0.791, 11.559, 13.326], [-0.726, 4.951, 13.216], [-2.246, 8.196, 13.34], [3.736, 8.313, 13.34], [-1.18, 9.441, 13.53], [-1.11, 2.855, 13.222], [-1.107, 7.048, 13.223], [4.801, 7.068, 13.53], [0.788, 1.603, 13.277], [0.788, 8.3, 13.275], [2.24, 4.952, 13.312], [-3.684, 4.952, 13.355], [1.164, 6.175, 13.334], [-4.829, 6.132, 13.338], [1.164, 3.73, 13.326], [1.154, 10.378, 13.337], [-3.387, 7.963, 14.457], [2.592, 8.54, 14.457], [3.274, 4.948, 14.525], [-2.419, 4.951, 14.413], [2.494, 13.936, 16.539], [4.392, 11.548, 16.544], [0.48, 16.031, 16.653], [0.517, 11.548, 16.653], [2.494, 9.162, 16.541], [-1.467, 13.712, 16.688], [4.515, 15.99, 16.689], [6.464, 13.67, 16.655], [2.535, 18.154, 16.589], [4.476, 13.757, 16.535], [6.466, 11.547, 16.402], [2.502, 16.016, 16.634], [2.445, 11.544, 16.651], [4.476, 9.337, 16.534], [0.505, 13.761, 16.49], [0.504, 9.331, 16.486], [2.502, 7.08, 16.634], [-1.463, 11.546, 16.673], [2.496, 15.994, 18.728], [4.47, 13.708, 18.676], [6.472, 11.547, 18.645], [0.526, 13.764, 18.668], [2.501, 11.545, 18.696], [4.47, 9.386, 18.676], [-1.485, 11.545, 18.737], [0.526, 9.333, 18.668], [2.497, 7.102, 18.728], [2.496, 13.777, 18.662], [4.485, 11.547, 18.663], [0.495, 15.958, 18.669], [0.506, 11.548, 18.681], [2.496, 9.317, 18.664], [-1.48, 13.755, 18.692], [4.502, 15.945, 18.693], [6.478, 13.744, 18.67], [2.493, 18.155, 18.694], [2.5, 13.748, 20.83], [4.494, 11.545, 20.83], [0.505, 15.95, 20.83], [0.505, 11.545, 20.83], [2.5, 9.343, 20.83], [-1.489, 13.748, 20.83], [4.494, 15.95, 20.83], [6.488, 13.748, 20.83], [2.5, 18.153, 20.83], [4.494, 13.748, 20.83], [6.488, 11.545, 20.83], [2.5, 15.95, 20.83], [2.5, 11.545, 20.83], [4.494, 9.343, 20.83], [0.505, 13.748, 20.83], [0.505, 9.343, 20.83], [2.5, 7.14, 20.83], [-1.489, 11.545, 20.83], [2.5, 15.95, 22.943], [4.494, 13.748, 22.943], [6.488, 11.545, 22.943], [0.505, 13.748, 22.943], [2.5, 11.545, 22.943], [4.494, 9.343, 22.943], [-1.489, 11.545, 22.943], [0.505, 9.343, 22.943], [2.5, 7.14, 22.943], [2.5, 13.748, 22.943], [4.494, 11.545, 22.943], [0.505, 15.95, 22.943], [0.505, 11.545, 22.943], [2.5, 9.343, 22.943], [-1.489, 13.748, 22.943], [4.494, 15.95, 22.943], [6.488, 13.748, 22.943], [2.5, 18.153, 22.943]]}, "run_times": ["search of a film's placings with PET-MAD (144 atoms): 118 s on 16 vCPUs (AMD EPYC).", "r²SCAN+rVV10 relaxation of a slab, 5 runs (72 to 144 atoms): 47 to 321 s each on 16 vCPUs (AMD EPYC, Intel Xeon).", "r²SCAN+rVV10 levels of a slab (144 atoms): 108 s on 16 vCPUs (AMD EPYC)."]}